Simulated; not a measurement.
{"formula": "RbNaCoBr4", "space_group": "P2_1/m", "property": "relaxed structure and formation energy", "method": {"name": "r²SCAN+U+rVV10 (U = 2.3 eV on Co)", "program": "dft", "known_error": "On oxides and halides with a U in our tests, it missed measured formation enthalpies by 0.03 eV per atom and volumes by 2% on average. Its competing phases and elements may have used any of our builds. Put on one zero, their energies agreed within 0.13 meV per atom in nine of ten, but about one magnetic run in fifty ended in another state."}, "notes": ["A learned potential took the relaxation's first steps, and DFT finished it. No distortion of lower symmetry was looked for, except any that an order of spins or orbitals brings, so the crystal may be unstable against one.", "The hull is built from a list of measured and predicted phases of these elements, in the same method. Most of those were relaxed by a learned potential and then loosely by DFT, which in a few left the potential's cell as it was.", "The energies of the metals with a U, and of O₂, F₂ and Cl₂, each have a shift that is fitted to measured formation enthalpies.", "A label such as Br1 counts that element's sites, in the structure's order.", "The formation energy is relative to bcc Rb, bcc Na, Co's fitted energy and solid Br₂.", "Our list of phases has no other structure of this formula, so none was compared.", "Its gap is called direct or indirect in the zone of the magnetic cell, which is twice as large as the crystal's primitive cell and folds its bands.", "In our tests on five chlorides and bromides, the gap in r²SCAN with a U was up to 1.5 eV too narrow.", "r²SCAN+U+rVV10 can choose the wrong magnetic order, or give one to a crystal that really has none."], "caution": "Some of these results are doubtful; see the notes after them.", "structure": {"cell": {"a": 6.922, "b": 7.305, "c": 9.046, "beta": 107.93}, "sites": [["Rb", "2e", 0.2577, 0.25, 0.4416], ["Na", "2e", 0.2735, 0.25, 0.9437], ["Co", "2e", 0.7201, 0.25, 0.8233], ["Br", "2e", 0.9036, 0.25, 0.6357], ["Br", "2e", 0.9477, 0.25, 0.0825], ["Br", "4f", 0.4866, -0.0046, 0.7784]], "relaxed_in": "r²SCAN+U+rVV10 (U = 2.3 eV on Co)", "before_relaxation": {"source": "a calculated one from the Alexandria database", "space_group": "P2_1/m", "cell": {"a": 7.123, "b": 7.563, "c": 9.25, "beta": 107.67}, "sites": [["Rb", "2e", 0.2489, 0.25, 0.4371], ["Na", "2e", 0.2751, 0.25, 0.9451], ["Co", "2e", 0.7227, 0.25, 0.8221], ["Br", "2e", 0.9117, 0.25, 0.6465], ["Br", "2e", 0.9414, 0.25, 0.0738], ["Br", "4f", 0.4992, 0.0029, 0.7786]]}}, "values": {"formation_energy_eV_per_atom": -1.363, "energy_above_hull_meV_per_atom": 26, "band_gap_eV": 3.27, "gap_is_direct": true, "least_direct_gap_eV": 3.27, "density_g_per_cm3": 3.72, "volume_Å3_per_atom": 31.09, "magnetic_order": "antiferromagnetic", "kind_of_order_is_decided_in_this_method": true, "net_moment_μB_per_formula_unit": 0.0, "dimensions_of_bonding": 3, "is_polar": false, "nearest_neighbours_Å": {"Co–Br": 2.39, "Na–Br": 2.9, "Rb–Br": 3.3}, "neighbours": {"Rb": "8 Br at 3.30 to 3.82 Å [1 more Br at 4.27 Å]", "Na": "6 Br at 2.90 to 3.15 Å [NaBr₆ trigonal prism]", "Co": "4 Br (1 at 2.39 and 3 at 2.41 Å) [CoBr₄ tetrahedron, angles 101 to 112°]", "Br1": "1 Co at 2.41 Å, 1 Na at 3.15 Å and 3 Rb (1 at 3.43 and 2 at 3.82 Å)", "Br2": "1 Co at 2.39 Å, 1 Na at 2.90 Å and 1 Rb at 3.30 Å", "Br3": "1 Co at 2.41 Å, 2 Na at 3.04 and 3.12 Å and 2 Rb at 3.50 and 3.53 Å"}, "shortest_distances_of_other_pairs_Å": {"Na–Co": 3.58, "Rb–Co": 3.92}, "lowest_mixture_of_other_formulas": [{"formula": "Rb2CoBr4", "space_group": "P2_1/m", "share_of_atoms": 0.5, "formation_energy_eV_per_atom": -1.459, "structure_is_by_analogy": true}, {"formula": "NaBr", "space_group": "Fm-3m", "share_of_atoms": 0.286, "formation_energy_eV_per_atom": -1.8, "structure_is_from": "the Materials Project"}, {"formula": "CoBr2", "space_group": "P-3m1", "share_of_atoms": 0.214, "formation_energy_eV_per_atom": -0.68}], "energy_above_that_mixture_meV_per_atom": 26}, "notes_on_the_results": {"notes": ["Through its 6 Br, Na shares edges with 2 Na and 2 Co, and corners with 2 Co. Through its 4 Br, Co shares edges with 2 Na, and corners with 2 Na. That count leaves out Rb.", "Occupations of the d shells' natural orbitals, out of 1 for each spin, with U = 2.3 eV on Co: Co, majority 1.00 × 5 and minority 0.99 × 2, 0.13, 0.12, 0.11.", "The electrons with a U may settle in several states, and this is the lowest that a search found in this cell."]}, "run_times": {"relaxation_and_ground_state": ["The learned potential PET-OMat, first guess at the structure, which DFT may not use (14 atoms): 10 s on 4 vCPUs (Intel Xeon).", "r²SCAN+U+rVV10 single point, 8 runs (14 atoms, 24 k-points): from 9 s (light settings) to 36 s (spin-polarised) on 4 vCPUs (Intel Xeon), summing to 2.5 min.", "r²SCAN+U+rVV10 single point, 12 runs (spin-polarised): from 8 s (28 atoms, 12 k-points, light settings) to 45 s (28 atoms, 45 k-points) on 16 vCPUs (Intel Xeon), summing to 3.4 min.", "r²SCAN+U+rVV10 search for the lowest filling of the orbitals, 2 runs (spin-polarised, light settings): 55 s (28 atoms, 3 k-points) and 81 s (14 atoms, 6 k-points) on 4 vCPUs (Intel Xeon).", "r²SCAN+U+rVV10 relaxation (14 atoms, 24 k-points, spin-polarised, 6 steps): 17 s on 16 vCPUs (Intel Xeon).", "r²SCAN+U+rVV10 single point with band energies, 2 runs (28 atoms, 45 k-points, spin-polarised): 54 s (bands at 15 k-points) and 2.0 min (bands at 77 k-points) on 16 vCPUs (Intel Xeon).", "Together these used 2.1 vCPU-hours."]}}